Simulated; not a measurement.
{"formula": "Mg2Al2Se5", "space_group": "P-3m1", "property": "point defect", "of": {"defect": "Be on Al's site"}, "method": {"name": "HSE06 supercell at one k-point, with the atoms held where r²SCAN+rVV10 left them after a search in PBEsol, and corrected for its size", "program": "VASP 6.6.1, with our DFT code for the band gap and the permittivities, and pydefect 0.10.1 for the correction", "known_error": "Only two deep acceptors' levels were checked, which were 0.06 and 0.13 eV deeper than measured; it binds localised holes less deeply than our study in r²SCAN, by up to 2 eV in the widest gaps."}, "notes": ["Charges from +1 to −1 were calculated, in a supercell of 63 atoms whose images lie 10.2 Å apart. There, at one mean-value k-point, away from Γ, VASP relaxed ten defect structures with PBEsol, and then, with r²SCAN+rVV10, the best at each charge that the defect held. A relaxation stops, often at its first step in the second functional, once it is predicted to gain under 4 meV more in the first or 8 meV in the second, and that gain is counted. One that runs out of steps may have up to 50 meV left. The size correction (after Kumagai and Oba) uses a static permittivity of 7.3 to 10.5 by axis.", "Only the nearest neighbours are listed, so longer bonds may be left out.", "The remaining notes are on the crystal's structure and ground state.", "The gap in r²SCAN+rVV10 is typically 20 to 30% too narrow, by our tests."], "caution": "Some of these results are doubtful; see the notes after them.", "values": {"host_band_gap_eV": 2.13, "stable_charges": [0, -1], "further_charges_may_be_stable": true, "transition_levels": [{"charges": "0/-1", "above_valence_band_eV": null, "below_conduction_band_eV": null}]}, "structure": {"cell": {"a": 3.873, "c": 16.034}, "sites": [["Mg", "2d", "1/3", "2/3", 0.099], ["Al", "2d", "1/3", "2/3", 0.67], ["Se", "1a", 0, 0, 0], ["Se", "2d", "1/3", "2/3", 0.3956], ["Se", "2d", "1/3", "2/3", 0.8126]], "relaxed_in": "r²SCAN+rVV10", "starting_structure": "a calculated one from the Materials Project"}, "ground_state": {"method": "r²SCAN+rVV10", "program": "our DFT code", "energy_above_hull_meV_per_atom": 17, "magnetic_order": "none"}, "notes_on_the_results": {"notes": ["VASP then ran HSE06 on three of the defect's structures and on the perfect cell, with the atoms held. Those are the states that were stable in r²SCAN or might become so, and the hybrid hasn't tested any other charge. The valence-band top is the perfect cell's highest level, moved by r²SCAN's step from its k-point to the true top, and the gap of 2.1 eV is HSE06's by our DFT code.", "As the Fermi level rises through the gap, the defect's charge goes from 0 to −1. (0/−1) isn't settled: at a charge of 0, the study in r²SCAN, with self-interaction taken out, traps its hole, and the hybrid binds it less than that study does, and by under 0.6 eV if at all, on a structure from that study. It isn't known whether the defect can turn positive.", "Counting from the valence-band top, the study from r²SCAN+rVV10's energies, in the same gap, has (0/−1) at 0.57 eV. That study's energy at a charge of 0 isn't plain r²SCAN's, whose self-interaction tends to spread a carrier. The trapped hole's energy is taken from its orbital, as calculated in the same structure without that carrier.", "At a charge of −1, it has 4 Se at 2.13 to 2.36 Å, where Al had 4 Se at 2.29 to 2.47 Å.", "With self-interaction taken out, the study in r²SCAN traps a hole 0.57 eV from the valence-band top, at a charge of 0. Methods can differ by half an eV or more on such a carrier, even on one structure.", "These further numbers aren't settled. A state at a charge of 0 isn't counted, since a carrier is bound less than in r²SCAN with its self-interaction taken out. If it is counted, then by HSE06's own states, at 0 and −1, (0/−1) lies 0.21 eV above the valence-band top. At a charge of 0 another structure lies 0.01 eV lower, but there a carrier has a wide orbital, which in so small a cell gains too much by exchange with itself.", "No starting structure put a second hole into the first one's distortion, so a state with two may lie lower than any here, which would deepen its level or add one."]}, "run_times": {"this_property": ["Our DFT code, r²SCAN single point, 2 runs (9 atoms): 9 s (72 k-points) and 9 s (225 k-points) on 4 vCPUs (AMD EPYC).", "Our DFT code, r²SCAN single point with band energies, 2 runs (9 atoms, 72 k-points): 9 s (bands at 3 k-points) and 12 s (bands at 55 k-points) on 4 vCPUs (AMD EPYC).", "Our DFT code, HSE06 single point with band energies (9 atoms, 72 k-points, bands at 1 k-point): 37 s on 16 vCPUs (AMD EPYC).", "Our DFT code, r²SCAN single point with band energies (9 atoms, 144 k-points, bands at 4 k-points): 7 s on 4 vCPUs (AMD EPYC).", "Our DFT code, r²SCAN DFPT Γ-point phonons, permittivity and Born charges with their ground state (9 atoms, 98 k-points, 300-point k-mesh for the density and further k-points of its own for the field's response): 44 s on 16 vCPUs (AMD EPYC).", "pydefect, finite-size charge corrections, 15 runs: 2 to 6 s each on 4 vCPUs (AMD EPYC), summing to 59 s.", "Its runs, timed or not, include those on the perfect crystal, and the semilocal search for the defect's structures."]}}